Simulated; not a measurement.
{"material": "amorphous SiO₂/largely crystalline HfO₂ with an oxide layer of 50% Nb and 50% Sc", "family": "dipole layers between amorphous silica and largely crystalline hafnia", "design": {"dopant": "Sc", "codopant": "Nb", "share": 50}, "added_cations_1e14_per_cm2": {"Nb": 3.63, "Sc": 3.63}, "method": "Learned potentials made this structure. NEP89 quenched the two films, and PET-MAD relaxed them, and then, with every mass set to 25 u, melted the middle of the stack at 5000 K, held it at 3200 K for 4.5 ps, cooled it to 1400 K in 9 ps and then to 100 K, and relaxed it. r²SCAN at 500 eV (PAW, Γ point, dipole correction) then relaxed it for up to 12 steps, towards 0.12 eV/Å. Atoms tagged 0 stayed where the potentials put them, and those tagged 2 moved as one body. The undoped stacks' and crystalline oxides' values were calculated beforehand in the DFT code, with the same PAW files. A threshold shift is the vacuum step of a blank, which is the same stack with a layer of HfO₂, less this stack's.", "check_against_measurements": "This method missed its check: for six elements, differences between mean shifts were 0.32 V off, where 0.25 was allowed and predicting no change gives 0.44. That supports a large change's direction, and not its size. The other quantities are unchecked. No measured shift was compared for Nb. Measured with Sc alone, in other stacks: −0.05 V for a whole film of its oxide, with fixed charge taken out (Adachi et al., ECS Transactions 11(4), 157, 2007).", "limits": "There is no silicon channel, gate metal or fixed charge, and the layer was put at the interface by hand. The potentials have no explicit long-range electrostatics. PET-MAD's energies favour large dipoles more than r²SCAN's do, so it probably exaggerates differences between layers. The slab's free faces can set its gap. The melt's height is fixed by an assumed volume for each oxide, which the added thickness mostly repeats.", "note": "This is one small glass. Its step scatters from glass to glass by 0.6 to 1.2 V, depending on the layer, so only the mean of many is a prediction. A state's shares are as the DFT code divides it among the atoms, and another division would give other shares.", "zero_of_the_shifts": "The blank only adds HfO₂ to HfO₂, which should shift nothing, yet its vacuum step lies 0.26 ± 0.05 V from that of the stack with no layer, for an unknown cause. So the zero of these shifts is unsure by about that much, and those from the blank were mostly more negative than the measured ones. This layer's mean shift is negative from the blank and positive from the stack with no layer, so the calculation doesn't show which way it moves a threshold.", "threshold_shift_of_all_cells_V": {"mean": -0.1, "standard_error": 0.065, "cells": 128, "mean_from_the_stack_with_no_layer": 0.164}, "r2SCAN": {"vacuum_step_hafnia_less_silica_eV": -1.158, "slab_gap_eV": 2.913, "highest_filled_state_shares": {"O": 0.94, "Si": 0.0, "Hf": 0.05, "Sc": 0.0, "Nb": 0.0}, "lowest_empty_state_shares": {"O": 0.33, "Si": 0.0, "Hf": 0.06, "Sc": 0.01, "Nb": 0.6}, "threshold_shift_V": 0.142, "largest_force_left_eV_per_angstrom": 0.234, "dopants": {"Nb": {"effective_coordination_number": 5.03, "oxygen_bond_angstrom": 1.938, "share_of_its_oxygens_on_Si": 0.11, "share_of_its_oxygens_on_Hf": 0.79}, "Sc": {"effective_coordination_number": 4.54, "oxygen_bond_angstrom": 2.063, "share_of_its_oxygens_on_Si": 0.59, "share_of_its_oxygens_on_Hf": 0.41}}, "Si_O_Si_bridges": 42, "oxygens_on_one_Si": 12, "O_O_bonds": 0}, "structure_from_the_learned_potentials": {"cell_angstrom": [10.5, 10.5, 29.0], "elements": "O Si O O O Si Si Si Si O O Si O O O O Si O O O O O O Si O Si O O O O O Si O O O O Si O O Si O O Si O Si Si O O O Si Si Si Si O Si Si O Si O O O Si Si O O O O O O O O O O Hf O O O Hf Hf Hf O O O Hf O O O O Hf Hf Hf Hf O Hf Hf O O O O O Hf Hf O O O Hf Hf Hf O O O O O O O Hf O O O O O O O Hf O O Hf Hf Hf O O Hf O O O O Hf O O O O O O Hf O O O Sc O O Sc Nb Nb O O O O O O Nb Sc O O Nb Sc O O O", "tags": "100111011111110000011000110101110111101010111000010100011101000001110001222211122121211111112122112221212221222211121112211212122111221122112212111111111111111111111111", "positions_angstrom": [[7.479, 3.247, 13.109], [4.524, 10.298, 5.702], [1.972, 4.996, 6.248], [3.24, 0.063, 9.576], [1.781, 5.216, 10.392], [3.249, 3.837, 14.998], [3.104, 3.962, 6.818], [1.142, 6.188, 11.524], [5.764, 9.0, 11.132], [1.146, 9.132, 9.345], [0.204, 5.36, 12.593], [1.841, 10.213, 10.329], [2.83, 1.61, 12.944], [7.26, 3.257, 10.45], [4.598, 0.019, 7.34], [3.506, 0.895, 5.039], [0.924, 6.164, 6.713], [7.426, 4.479, 6.095], [9.435, 8.549, 8.412], [8.302, 5.638, 13.621], [7.396, 9.051, 11.191], [1.912, 10.171, 6.643], [0.801, 6.593, 8.282], [9.848, 1.529, 6.046], [2.022, 9.621, 11.846], [7.024, 4.696, 13.629], [3.828, 8.836, 5.478], [5.261, 2.409, 12.072], [4.62, 3.964, 6.151], [3.519, 4.001, 13.327], [4.428, 5.418, 10.423], [0.224, 7.836, 9.181], [3.237, 8.404, 7.996], [7.795, 9.644, 14.762], [5.916, 5.268, 12.51], [2.376, 6.748, 12.428], [3.689, 2.718, 12.223], [7.57, 10.186, 7.295], [3.673, 5.404, 15.366], [2.565, 8.672, 6.522], [9.539, 10.172, 12.249], [9.697, 3.078, 6.453], [6.835, 2.498, 11.824], [5.392, 7.457, 11.532], [5.781, 5.991, 11.038], [2.15, 1.126, 5.922], [9.974, 0.565, 7.359], [9.91, 5.659, 6.329], [6.497, 2.114, 6.682], [3.158, 4.55, 9.9], [7.138, 0.727, 6.112], [8.337, 10.366, 11.164], [8.919, 4.444, 6.801], [8.658, 4.427, 8.419], [4.135, 9.626, 8.625], [7.324, 4.402, 9.322], [5.374, 9.156, 9.554], [9.838, 6.057, 13.771], [6.092, 4.233, 8.297], [0.97, 1.042, 10.619], [2.488, 2.455, 6.818], [8.942, 10.105, 8.177], [6.124, 3.7, 6.754], [1.508, 7.546, 6.039], [8.492, 1.073, 5.267], [7.079, 5.812, 10.118], [8.743, 0.23, 9.656], [0.134, 7.183, 10.679], [3.309, 4.565, 8.283], [6.03, 0.002, 5.166], [0.724, 1.404, 5.189], [3.241, 3.158, 10.722], [3.584, 2.764, 22.143], [5.334, 3.881, 22.425], [0.087, 5.291, 21.943], [5.327, 5.252, 23.894], [5.49, 9.244, 20.144], [6.978, 0.345, 19.855], [7.0, 5.019, 19.539], [7.086, 1.298, 23.534], [7.084, 0.041, 21.952], [0.599, 9.242, 18.178], [1.833, 0.002, 23.906], [3.967, 0.913, 16.64], [7.081, 8.015, 22.135], [7.305, 7.03, 19.232], [2.688, 4.501, 17.976], [3.722, 1.917, 18.443], [5.611, 6.322, 16.075], [3.744, 0.456, 19.898], [0.167, 5.222, 19.777], [1.767, 2.528, 18.453], [3.572, 5.292, 21.943], [8.854, 2.758, 17.913], [8.837, 3.88, 22.427], [8.83, 5.254, 23.895], [1.791, 4.005, 20.255], [5.31, 5.844, 18.126], [8.839, 0.002, 23.904], [5.334, 0.002, 23.907], [5.331, 9.132, 22.434], [3.53, 5.248, 19.644], [3.581, 0.04, 21.951], [1.706, 6.569, 19.822], [0.086, 2.765, 22.145], [3.577, 6.543, 23.528], [1.834, 3.882, 22.431], [0.164, 10.473, 19.826], [0.086, 0.042, 21.946], [0.08, 8.016, 22.138], [5.338, 2.445, 23.954], [1.826, 7.695, 23.958], [2.096, 7.186, 17.105], [10.39, 1.504, 18.567], [8.868, 4.392, 20.231], [3.585, 1.295, 23.534], [7.59, 4.258, 17.858], [7.956, 1.938, 19.396], [7.553, 6.834, 16.242], [1.837, 2.444, 23.961], [5.332, 7.692, 23.956], [0.325, 0.115, 14.445], [8.2, 1.567, 16.408], [7.079, 6.545, 23.523], [9.836, 7.648, 13.395], [7.077, 5.291, 21.939], [8.958, 7.683, 17.207], [8.832, 9.133, 22.431], [0.086, 1.294, 23.535], [1.872, 1.276, 20.059], [8.831, 9.723, 20.29], [1.228, 5.353, 16.671], [7.088, 2.766, 22.14], [8.827, 7.695, 23.955], [6.223, 4.755, 14.992], [5.479, 8.263, 17.051], [1.83, 9.133, 22.431], [3.579, 8.015, 22.144], [3.404, 9.627, 18.288], [5.245, 4.301, 20.253], [1.831, 5.253, 23.905], [8.835, 2.445, 23.961], [3.922, 7.279, 19.507], [0.08, 6.547, 23.528], [1.694, 3.841, 15.432], [5.06, 9.865, 12.259], [3.04, 9.929, 15.426], [1.125, 0.7, 12.541], [5.52, 0.236, 15.323], [1.812, 9.251, 20.371], [3.948, 6.148, 13.35], [9.469, 9.335, 14.068], [2.171, 8.161, 18.71], [4.912, 7.514, 14.474], [10.366, 5.895, 15.289], [5.88, 0.506, 17.839], [5.398, 1.33, 20.448], [0.173, 3.959, 17.959], [10.142, 6.396, 18.178], [5.624, 7.829, 18.792], [4.502, 9.476, 14.09], [7.949, 9.403, 17.703], [10.068, 8.654, 15.85], [7.1, 0.081, 16.435], [1.212, 10.01, 16.177], [7.461, 1.051, 11.776], [1.882, 1.24, 16.863], [4.066, 2.614, 15.62]]}, "structure_after_r2SCAN": {"cell_angstrom": [10.5, 10.5, 29.0], "elements": "O Si O O O Si Si Si Si O O Si O O O O Si O O O O O O Si O Si O O O O O Si O O O O Si O O Si O O Si O Si Si O O O Si Si Si Si O Si Si O Si O O O Si Si O O O O O O O O O O Hf O O O Hf Hf Hf O O O Hf O O O O Hf Hf Hf Hf O Hf Hf O O O O O Hf Hf O O O Hf Hf Hf O O O O O O O Hf O O O O O O O Hf O O Hf Hf Hf O O Hf O O O O Hf O O O O O O Hf O O O Sc O O Sc Nb Nb O O O O O O Nb Sc O O Nb Sc O O O", "tags": "100111011111110000011000110101110111101010111000010100011101000001110001222211122121211111112122112221212221222211121112211212122111221122112212111111111111111111111111", "positions_angstrom": [[7.445, 3.459, 13.157], [4.524, 10.298, 5.702], [1.972, 4.996, 6.248], [3.248, -0.005, 9.641], [1.667, 5.122, 10.4], [3.072, 4.27, 14.805], [3.104, 3.962, 6.818], [0.997, 6.175, 11.448], [5.779, 9.104, 11.042], [1.166, 9.016, 9.606], [0.096, 5.476, 12.607], [1.898, 10.172, 10.476], [2.858, 1.696, 12.922], [7.247, 3.415, 10.51], [4.598, 0.019, 7.34], [3.506, 0.895, 5.039], [0.924, 6.164, 6.713], [7.426, 4.479, 6.095], [9.435, 8.549, 8.412], [8.115, 5.99, 13.176], [7.395, 9.178, 11.199], [1.912, 10.171, 6.643], [0.801, 6.593, 8.282], [9.848, 1.529, 6.046], [2.165, 9.767, 12.072], [6.938, 4.963, 13.484], [3.828, 8.836, 5.478], [5.263, 2.544, 12.161], [4.62, 3.964, 6.151], [3.345, 4.221, 13.132], [4.269, 5.621, 10.37], [0.184, 7.81, 9.198], [3.237, 8.404, 7.996], [7.451, 9.901, 14.581], [5.78, 5.325, 12.342], [2.204, 6.935, 12.189], [3.687, 2.858, 12.21], [7.57, 10.186, 7.295], [3.66, 5.783, 15.037], [2.565, 8.672, 6.522], [9.546, 10.295, 12.168], [9.697, 3.078, 6.453], [6.833, 2.652, 11.885], [5.37, 7.57, 11.462], [5.7, 6.102, 10.905], [2.15, 1.126, 5.922], [9.974, 0.565, 7.359], [9.91, 5.659, 6.329], [6.497, 2.114, 6.682], [3.099, 4.593, 9.884], [7.138, 0.727, 6.112], [8.324, 10.506, 11.138], [8.919, 4.444, 6.801], [8.658, 4.427, 8.419], [4.135, 9.626, 8.625], [7.315, 4.473, 9.309], [5.442, 9.153, 9.445], [9.629, 6.303, 13.611], [6.092, 4.233, 8.297], [1.009, 0.996, 10.683], [2.488, 2.455, 6.818], [8.942, 10.105, 8.177], [6.124, 3.7, 6.754], [1.508, 7.546, 6.039], [8.492, 1.073, 5.267], [6.992, 5.935, 9.979], [8.726, 0.3, 9.617], [-0.101, 7.051, 10.6], [3.309, 4.565, 8.283], [6.03, 0.002, 5.166], [0.724, 1.404, 5.189], [3.317, 3.194, 10.66], [3.24, 3.176, 21.903], [4.99, 4.293, 22.184], [-0.257, 5.703, 21.702], [4.983, 5.664, 23.653], [5.1, 9.612, 19.846], [6.649, 0.666, 19.573], [6.69, 5.437, 19.266], [6.742, 1.71, 23.294], [6.74, 0.453, 21.712], [0.132, 9.56, 18.055], [1.489, 0.414, 23.666], [3.558, 1.289, 16.366], [6.737, 8.427, 21.895], [7.066, 7.458, 19.0], [2.354, 4.938, 17.762], [3.333, 2.303, 18.201], [5.402, 6.843, 15.732], [3.393, 0.832, 19.629], [-0.199, 5.586, 19.574], [1.411, 2.917, 18.24], [3.228, 5.704, 21.702], [8.47, 3.07, 17.602], [8.493, 4.292, 22.187], [8.486, 5.667, 23.654], [1.453, 4.396, 20.029], [5.145, 6.348, 17.778], [8.495, 0.414, 23.664], [4.99, 0.415, 23.667], [4.987, 9.545, 22.194], [3.157, 5.657, 19.44], [3.237, 0.452, 21.71], [1.39, 6.95, 19.645], [-0.258, 3.177, 21.905], [3.233, 6.955, 23.288], [1.49, 4.294, 22.191], [-0.168, 10.885, 19.61], [-0.258, 0.454, 21.706], [-0.264, 8.428, 21.898], [4.994, 2.857, 23.713], [1.482, 8.107, 23.717], [1.637, 7.621, 16.85], [10.016, 1.882, 18.326], [8.515, 4.768, 20.031], [3.241, 1.708, 23.294], [7.319, 4.646, 17.63], [7.546, 2.295, 19.083], [7.309, 7.412, 16.129], [1.493, 2.857, 23.721], [4.988, 8.104, 23.716], [-0.057, 0.451, 14.388], [7.72, 1.847, 16.167], [6.735, 6.957, 23.283], [9.778, 7.908, 13.361], [6.733, 5.703, 21.698], [8.554, 8.202, 17.323], [8.488, 9.545, 22.19], [-0.258, 1.706, 23.294], [1.511, 1.677, 19.835], [8.501, 10.103, 20.065], [0.819, 5.739, 16.505], [6.744, 3.178, 21.9], [8.483, 8.107, 23.714], [6.234, 5.229, 14.865], [5.069, 8.753, 16.709], [1.486, 9.545, 22.191], [3.235, 8.428, 21.904], [2.913, 10.038, 17.976], [4.914, 4.767, 19.98], [1.487, 5.665, 23.664], [8.491, 2.858, 23.72], [3.611, 7.667, 19.123], [-0.264, 6.959, 23.287], [1.521, 4.39, 15.204], [5.006, 10.084, 11.996], [2.6, 10.318, 15.155], [1.038, 0.858, 12.618], [5.082, 0.6, 14.968], [1.504, 9.663, 20.134], [3.864, 6.481, 13.028], [9.171, 9.558, 14.031], [1.808, 8.509, 18.508], [4.599, 7.979, 14.128], [9.903, 6.042, 15.165], [5.359, 0.909, 17.508], [5.054, 1.665, 20.17], [-0.188, 4.341, 17.747], [9.775, 6.799, 18.065], [5.362, 8.26, 18.43], [3.897, 9.922, 13.59], [7.265, 9.812, 17.719], [9.678, 9.013, 15.816], [6.553, 0.401, 16.126], [0.868, 10.348, 16.095], [7.488, 1.216, 11.774], [1.491, 1.662, 16.621], [3.812, 3.033, 15.475]]}, "run_times": ["melt and quench of 2 cells with the learned potential PET-MAD, 64 runs (168 atoms): 2,104 to 5,550 s each on 4 vCPUs (AMD EPYC, Intel Xeon).", "r²SCAN relaxation, 128 runs (168 atoms): 101 to 1,248 s each on 16 vCPUs (AMD EPYC, Intel Xeon).", "HSE06 single point, 4 runs (168 atoms): 422 to 907 s each on 16 vCPUs (AMD EPYC, Intel Xeon)."]}